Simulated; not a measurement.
{"formula": "GaN", "space_group": "Fm-3m", "property": "band gap under pressure", "method": {"name": "r²SCAN, from cells of slightly less and more volume with the shape and atoms relaxed, at 0 K", "program": "dft", "known_error": "In our tests of r²SCAN on nine mostly stiff crystals without moments, the gap's dE/d ln V was on average 1.0 eV from the measured one and its dE/dP 7 meV per GPa, though a soft crystal's error per GPa can be many times that."}, "notes": ["The remaining notes are on the crystal's structure and ground state.", "A real form can lie above another if it is made at high pressure or temperature. DFT can also misrank two forms, as r²SCAN puts rutile above anatase, and hcp Co above bcc.", "The gap in r²SCAN is typically 20 to 30% too narrow, by our tests."], "values": {"gap_slope_with_pressure_meV_per_GPa": 28.0, "gap_slope_with_log_volume_eV": -6.83, "least_direct_gap_slope_with_log_volume_eV": -13.3, "hydrostatic_bulk_modulus_GPa": 244}, "measured": ["Measured: bulk modulus 208 GPa (rock salt, high-pressure phase, bulk sample, high-pressure X-ray diffraction).", "Measured: bulk modulus 208 GPa (NaCl type, bulk material, high-pressure phase, high-pressure X-ray diffraction).", "Measured on GaN (wurtzite, P63mc): pressure slope of the gap 40 meV/GPa (direct gap).", "Measured on GaN (wurtzite, P63mc): pressure slope of the gap 42 meV/GPa (linear term of quadratic fit)."], "structure": {"cell": {"a": 4.217}, "sites": [["Ga", "4a", 0, 0, 0], ["N", "4b", 0.5, 0.5, 0.5]], "relaxed_in": "r²SCAN", "starting_structure": "a calculated one from the Materials Project"}, "ground_state": {"method": "r²SCAN", "program": "dft", "energy_above_hull_meV_per_atom": 475, "band_gap_eV": 1.16, "magnetic_order": "none"}, "notes_on_the_results": {"notes": ["With 2% less and more volume (steps of 0.02 in ln V), and the shape and atoms relaxed, the pressure changes by +5.10 and −4.66 GPa, which is a bulk modulus of 244 GPa.", "The r²SCAN gap changes by +138 meV when squeezed and by −135 meV when stretched, so dE/d ln V is −6.83 eV and dE/dP is 28.0 meV per GPa.", "The least direct gap changes by +268 meV when squeezed and by −262 meV when stretched, so its dE/d ln V is −13.26 eV and its dE/dP is 54.3 meV per GPa.", "The remaining notes are on the crystal's structure and ground state.", "The crystal lies 475 meV per atom above another structure of this formula, one from the Materials Project in space group P6_3mc."]}, "run_times": {"this_property": ["r²SCAN relaxation in a fixed cell, 3 runs (2 atoms, 2,000 k-points, 1 step): 5 s each on 4 vCPUs (AMD EPYC), summing to 15 s.", "r²SCAN single point with band energies, 3 runs (2 atoms, bands at 53 k-points): from 4 s (8×8×8 k-mesh) to 5 s (432 k-points) on 4 vCPUs (AMD EPYC), summing to 14 s.", "Together these used 1.9 vCPU-minutes."]}}